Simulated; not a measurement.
{"formula": "RbCuZrS3", "space_group": "Cmcm", "property": "the gap in a hybrid whose exact exchange follows the crystal's screening at every distance", "method": {"name": "a range-separated dielectric-dependent hybrid, starting from the crystal as relaxed in r²SCAN", "program": "dft", "run_in": "DD-RSH-CAM with spin–orbit coupling", "in_general": "DD-RSH-CAM (Chen et al., 2018, Phys. Rev. Materials 2, 073803) has full exact exchange at short range, and at long range a share 1/ε∞, by r²SCAN. Elements beyond Ni bring spin–orbit coupling, except beside some lanthanides. Zero-point motion is omitted. On 37 semiconductors without O or Cu, at measured cells, its mean error was 0.16 eV, and plain HSE06's 0.22. Many oxides' gaps are 0.5 to 1 eV too wide. The DFT code gives the permittivity, the screening and the levels. Our own scripts fit the range, and find the band edges, taking levels between the k-mesh's points from a like hybrid of shorter range.", "caveats": ["Where a band edge is made of d levels whose shell isn't full, DD-RSH-CAM's gap can be far too wide: by 1 to 3 eV in the monoxides from MnO to NiO (Liu et al., 2020, J. Phys.: Condens. Matter 32, 015502). In our tests it is 0.7 eV too wide in TiO₂, whose shell is empty, and in LiCoO₂, whose cobalt has no moment, it is 6.5 eV where HSE06 gives 4.2. In our tests DD-RSH-CAM gives Cu₂O its measured gap, but makes those of CuCl, CuBr and CuI 0.5 to 0.8 eV too wide."]}, "notes": ["The DFT code calculated the crystal as relaxed in r²SCAN, with no atom moved, and made its orbitals self-consistent in the dielectric-dependent hybrid DD-RSH-CAM. Here its share of exact exchange falls from 100% at short range to 14.4% at long range, and the rest is PBE's. The share is half way down when two electrons are 0.38 Å apart.", "Where a band edge is made of d levels whose shell isn't full, DD-RSH-CAM's gap can be far too wide: by 1 to 3 eV in the monoxides from MnO to NiO (Liu et al., 2020, J. Phys.: Condens. Matter 32, 015502). In our tests it is 0.7 eV too wide in TiO₂, whose shell is empty, and in LiCoO₂, whose cobalt has no moment, it is 6.5 eV where HSE06 gives 4.2. In our tests DD-RSH-CAM gives Cu₂O its measured gap, but makes those of CuCl, CuBr and CuI 0.5 to 0.8 eV too wide."], "caution": "Some of these results are doubtful; see the notes after them.", "values": {"band_gap_by_DD-RSH-CAM_in_eV": 1.95, "excess_of_the_least_direct_gap_over_the_band_gap_by_DD-RSH-CAM_in_eV": 0.01, "electronic_permittivity_by_r²SCAN": 6.92, "inverse_range_of_the_screening_in_Å⁻¹": 1.25}, "structure": {"cell": {"a": 3.767, "b": 14.742, "c": 9.83}, "sites": [["Rb", "4c", 0, 0.2571, 0.25], ["Cu", "4c", 0, 0.5345, 0.25], ["Zr", "4a", 0, 0, 0], ["S", "4c", 0, 0.9416, 0.25], ["S", "8f", 0, 0.3841, 0.553]], "relaxed_in": "r²SCAN", "starting_structure": "a calculated one from the Alexandria database"}, "notes_on_the_results": {"notes": ["The share at long range is the inverse of the electronic permittivity, which by perturbation theory in r²SCAN is 6.92, the mean of the principal values 4.19, 8.19 and 8.39. One share is a rough description of screening that differs so much by direction.", "The inverse range, μ = 1.25 Å⁻¹, is fitted to the screening, as calculated at 1130 wavevectors in the random-phase approximation on r²SCAN's bands.", "Band gap in DD-RSH-CAM, with spin–orbit coupling: 1.95 eV, indirect, from Γ to the zone-boundary point k = (0, 1, 0). The least direct gap is 1.96 eV, at Γ. Without the coupling the band gap is the same. The change that the coupling makes was found on a coarser k-mesh. Here k is in the reciprocal axes of the conventional cell."]}, "run_times": {"this_calculation": ["r²SCAN DFPT permittivity and Born charges with their ground state (12 atoms, 120 k-points, 450-point k-mesh for the density and further k-points of its own for the field's response): 2.0 min on 16 vCPUs (Intel Xeon).", "RPA@r²SCAN dielectric matrix at one q-point with its ground state (12 atoms, 3 k-points, 1,139 empty bands, 150 eV screening cutoff): 22 s on 16 vCPUs (AMD EPYC).", "DD-RSH-CAM single point, 2 runs (12 atoms): 47 s (20 k-points) and 3.9 min (81 k-points) on 16 vCPUs (Intel Xeon).", "DD-RSH-CAM's screened stand-in single point with band energies, 2 runs (12 atoms): 54 s (20 k-points, bands at 4 k-points) and 2.7 min (81 k-points, bands at 5 k-points) on 16 vCPUs.", "r²SCAN+SOC single point with band energies (12 atoms, 81 k-points, with a search for the band edges over many further k-points): 10 s on 16 vCPUs (AMD EPYC).", "DD-RSH-CAM+SOC single point (12 atoms, 20 k-points): 9.0 min on 16 vCPUs (Intel Xeon).", "Together these used 5.3 vCPU-hours."]}}